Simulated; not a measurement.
{"formula": "YCu3Zn", "space_group": "I4mm", "property": "Bader charges", "method": {"name": "r²SCAN, with Bader's analysis of the density", "program": "our DFT code", "known_error": "In our tests on over 100 crystals, our DFT code's and VASP's mean charges of an element differed by 0.01 e in the median, and by about 0.3 e at most, in perchlorates, where our DFT code's match a calculation with all the electrons."}, "notes": ["Sites are numbered by element in the order of the structure's list, and are given only where an element's atoms differ by 0.05 e or more.", "A Bader charge is not an oxidation state: in a salt it's usually smaller, and in an alloy it also counts how the atoms share the space.", "Our own script averages the atoms' charges, and gives any maximum of the density on a bond between two like atoms of a non-metal or metalloid to those atoms.", "Electrons between the atoms, as in an electride, count as an atom's unless the density has a maximum there."], "values": {"mean_charges_e": {"Y": 1.74, "Cu": -0.44, "Zn": -0.41}, "charges_of_unlike_sites_e": {"Cu1": -0.67, "Cu2": -0.33}, "mean_basin_volumes_Å3": {"Y": 15.7, "Cu": 16.0, "Zn": 17.0}}, "structure": {"cell": {"a": 3.883, "c": 10.689}, "sites": [["Y", "2a", 0, 0, 0], ["Cu", "2a", 0, 0, 0.3955], ["Cu", "4b", 0, 0.5, 0.2594], ["Zn", "2a", 0, 0, 0.6219]], "relaxed_in": "r²SCAN", "starting_structure": "a calculated one from the Alexandria database"}, "ground_state": {"method": "r²SCAN", "program": "our DFT code", "energy_above_hull_meV_per_atom": 90, "magnetic_order": "none"}, "run_times": {"this_property": ["Our DFT code, r²SCAN single point with Bader charges (5 atoms, 1,125 k-points): 27 s on 4 vCPUs (Intel Xeon)."]}}